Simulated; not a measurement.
{"formula": "Co3Sn2", "space_group": "Pnma", "property": "Bader charges", "method": {"name": "r²SCAN, with Bader's analysis of the density", "program": "our DFT code", "known_error": "In our tests on over 100 crystals, our DFT code's and VASP's mean charges of an element differed by 0.01 e in the median, and by about 0.3 e at most, in perchlorates, where our DFT code's match a calculation with all the electrons."}, "notes": ["Sites are numbered by element in the order of the structure's list, and are given only where an element's atoms differ by 0.05 e or more.", "A Bader charge is not an oxidation state: in a salt it's usually smaller, and in an alloy it also counts how the atoms share the space.", "Our own script averages the atoms' charges, and gives any maximum of the density on a bond between two like atoms of a non-metal or metalloid to those atoms.", "Electrons between the atoms, as in an electride, count as an atom's unless the density has a maximum there.", "The values leave out spin–orbit coupling.", "The remaining notes are on the crystal's structure and ground state.", "r²SCAN puts the magnetic metals Cr, Fe and Co too low in energy beside many of their compounds, so one that has been made can seem unstable, most of all where that element is among its competing phases. r²SCAN puts grey tin, the reference for Sn, about 0.1 eV per atom too far below white tin, the metal (against the real difference in Mehl et al., arXiv:2010.07168). So a metal's formation energy can be about 0.1 eV too high for each Sn atom, as our fit to measured intermetallics also finds, with a wide scatter. That changes its energy above the hull only where elemental Sn is a competing phase.", "r²SCAN can give a metal moments that are too large, or that the real one lacks, and can choose the wrong order."], "caution": "The crystal's structure or ground state is in some doubt; see the notes after the results.", "structure": {"cell": {"a": 7.164, "b": 5.124, "c": 8.342}, "sites": [["Co", "4c", 0.0877, 0.25, 0.1212], ["Co", "8d", 0.2237, 0.5099, 0.8788], ["Sn", "4c", 0.3944, 0.25, 0.651], ["Sn", "4c", 0.4434, 0.25, 0.0968]], "relaxed_in": "r²SCAN", "starting_structure": "a calculated one from the Materials Project"}, "values": {"mean_charges_e": {"Co": -0.15, "Sn": 0.23}, "charges_of_unlike_sites_e": {"Co1": -0.21, "Co2": -0.12}, "mean_basin_volumes_Å3": {"Co": 12.7, "Sn": 19.3}}, "ground_state": {"method": "r²SCAN", "program": "our DFT code", "energy_above_hull_meV_per_atom": 96, "magnetic_order": "ferromagnetic", "kind_of_order_is_decided_in_this_method": false}, "notes_on_the_results": {"notes": ["The remaining notes are on the crystal's structure and ground state.", "The magnetic order is undecided, since the lowest states are too close to rank with confidence."]}, "run_times": {"this_property": ["Our DFT code, r²SCAN single point with Bader charges (20 atoms, 280 k-points, spin-polarised): 70 s on 16 vCPUs (AMD EPYC)."]}}